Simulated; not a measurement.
{"formula": "ZnSb", "space_group": "P2_1/c", "property": "orbital make-up of the electronic states", "method": {"name": "r²SCAN+rVV10, with Löwdin's projections of the states", "program": "our DFT code", "known_error": "In our tests on 61 crystals, our DFT code and VASP agreed within 0.05 eV on a centre and 1 point on a share nine times in ten, but another choice of orbitals often changes a share by 10 to 60% of itself, and typically moves a centre by 0.1 eV, or by 0.3 for an early metal's d and 0.7 for a metal's p."}, "notes": ["Our DFT code projects the states on free atoms' orbitals, made orthogonal by Löwdin's method, and our own script averages over energy, so counts and shares are approximate.", "A shell's centre is the mean energy of the middle 80% of its filled states, over all its element's atoms, and its marks are the means around their 10% and 90% points. Its count includes its share of the bonds, so a formally empty shell has one too.", "In our tests against measurement (in arXiv:1505.05245 and arXiv:2007.11150), r²SCAN put the d states of Zn and Cd 1.6 to 3.2 eV too high.", "Energies are from the valence-band top, and states are counted down to −17 eV. A shell may have gaps between its marks, so its centre is a mean and needn't be a level. Weight in a distant band can pull a mark far out, and the centre too.", "The shares of the highest filled and the lowest empty state are means over any states that are degenerate with them. Those within 0.3 eV can differ, since a flatter band nearby can outweigh that state.", "The rest of the states lies in shells that aren't named, such as most elements' outer s, or in no orbital, as between the atoms. Most metals' empty p shells aren't projected on, so their neighbours' counts and shares take in part of that weight.", "These states are calculated without spin–orbit coupling, which would split Sb 5p."], "caution": "The crystal's structure or ground state is in some doubt; see the notes after the results.", "structure": {"cell": {"a": 4.534, "b": 6.418, "c": 8.224, "beta": 122.83}, "sites": [["Zn", "4e", 0.2023, 0.0937, 0.1668], ["Sb", "4e", 0.1195, 0.6529, 0.1496]], "relaxed_in": "r²SCAN+rVV10", "starting_structure": "a calculated one from the Open Quantum Materials Database"}, "values": {"filled_shells": {"Zn 3d": {"electrons_per_atom": 10.0, "centre_eV": -7.48, "lower_mark_eV": -7.8, "upper_mark_eV": -7.2}, "Sb 5s": {"electrons_per_atom": 1.8, "centre_eV": -9.47, "lower_mark_eV": -11.2, "upper_mark_eV": -4.6}, "Sb 5p": {"electrons_per_atom": 4.0, "centre_eV": -2.84, "lower_mark_eV": -6.4, "upper_mark_eV": -0.9}}, "shares_within_0.3_eV_of_the_valence_band_top_percent": {"Sb 5p": 85, "Zn 3d": 3, "Sb 5s": 1, "the rest": 11}, "shares_within_0.3_eV_of_the_conduction_band_bottom_percent": {"Sb 5p": 46, "Sb 5s": 20, "Zn 3d": 1, "the rest": 32}, "shares_of_the_highest_filled_state_percent": {"Sb 5p": 89, "Zn 3d": 3, "the rest": 8}, "shares_of_the_lowest_empty_state_percent": {"Sb 5p": 41, "Sb 5s": 23, "Zn 3d": 1, "the rest": 35}}, "ground_state": {"method": "r²SCAN+rVV10", "program": "our DFT code", "energy_above_hull_meV_per_atom": 6, "magnetic_order": "none"}, "notes_on_the_results": {"notes": ["The remaining notes are on the crystal's structure and ground state.", "The crystal lies 6 meV per atom above another structure of this formula, a measured one (COD 9008882) in space group Pbca.", "In r²SCAN+rVV10, a gap as narrow as this crystal's is often half the real one, or less."]}, "run_times": {"this_property": ["Our DFT code, r²SCAN+rVV10 single point with density of states (8 atoms, 175 k-points, 864-point k-mesh for the density of states): 24 s on 16 vCPUs (AMD EPYC)."]}}